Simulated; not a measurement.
{"what": "The passage of one S atom through monolayer h-BN with a four-atom hole (one N and its three neighbours) whose 6 rim atoms each carry one H.", "series": ["Non-metal atoms through monolayer h-BN with a four-atom hole (one N and its three neighbours) whose 6 rim atoms each carry one H (the atom changes)", "S atoms through openings in monolayer h-BN (the opening changes)"], "method": "Plane-wave PAW DFT in VASP 6.6.1, with Gaussian smearing of 0.01 eV, and a correction of the energy for the cell's dipole. Structures, and every value that names no other method, are from r²SCAN+rVV10 on Γ alone, at its own lattice constant. Structures, paths and vibrations are on quicker settings (450 eV, coarser grids and softer datasets), and the values under energies are single points at 500 eV. At each minimum and top the next lower total moment was tried too. So was the next higher, if the free guest and the empty sheet have that much, if moments were opposed, or if the gap for turning a spin was under 1.2 eV. Where a low-lying state had two or more unpaired electrons on separate atoms, one start with those opposed was tried as well. The values of HSE06+D3(BJ), rev-vdW-DF2, RPBE+D3(0) are single points at those structures, from r²SCAN+rVV10's lowest spin state and any of another total within 0.4 eV, and not their own minima or saddles. D3 is added by the library dftd3, with no three-body term. The periodic cell is neutral, with one guest, and the sheet free-standing, with no substrate or field. Spin is collinear, with no spin–orbit coupling. Energies are static, with no zero-point or thermal terms, except where they say so.", "search": "The learned potential PET-MAD-S 1.6 proposed the structures: it dropped the atom on up to ten spots of each face (or of one, where they're alike) and put it at 16 random places in the sheet, all within 3.1 Å of the defect's middle, and relaxed 5 ways through, of which 2 had their minima relaxed in DFT. The minima and tops given here were then relaxed in r²SCAN+rVV10, with every atom free and the cell fixed, by our own optimiser. A hop's images were roughly relaxed across it, each with a spring to its proposed place, and its saddle was then converged with no spring. A saddle's order was tested only in the guest's own vibrations. The atom was also dropped into the widest channel in r²SCAN+rVV10 itself, and straight over the potential's best landing if that lay within the sheet and no other drop had reached it. The potential disfavours an unbonded atom, so DFT also tried it in the widest straight channel, which promised no lower way. The path is the lowest over all those hops, which may be joined through copies by symmetry. Hops that looked far lower than the highest weren't climbed. No path was tried on which the atom stays behind in place of one of the sheet's, or carries one away, so a lower route may exist.", "lab_check": "This kind missed its only measured barrier: r²SCAN+rVV10 gives 4.2 eV for H through flat graphene, four times the 1.0 eV that one lab infers for it (Sun et al., arXiv:1912.09220), perhaps of another process. H's binding to graphene is within 3% of a value inferred from its lifetime on graphite, and Si's bond in graphene's vacancy within 4% of its imaged length. Six of seven observed sites or moments are right. The exception is H on h-BN, which is seen on B in a thin film, and here rests unbonded. Nothing is checked for the chalcogenides, or for a barrier at a defect.", "known_errors": "The search can miss a lower path or minimum. Two random cases that were searched again, harder and from another seed, gave the same within 1 meV, which is too few to say how often. The cell's size is still untested for atoms. The other functionals are at the main one's lattice constant, so part of their spread is strain. In graphene and h-BN, RPBE gains about 0.8 eV for each Å by which the sheet's bonds lengthen in all, which can be most of a low barrier, and rev-vdW-DF2 a third of that. ", "definitions": "A minimum counts if the guest has pulled none of the sheet's atoms from its place and lies within 3.9 Å of the defect's axis, or else only where no other was found. A landing is the lowest such one that an atom dropped from that side relaxed into, which can lie within the sheet, or any lower one on the paths at over 0.5 Å from the middle on that side, if the way from there has the same top. A barrier is the path's top over that landing, so it leaves out the energy to get away again afterwards. The binding energy is the free atom's and the empty sheet's, less that of the deepest minimum that counts, which needn't lie on the path. A height is over the sheet's middle plane, as that lies about the atom. ", "empty_sheet": {"cell": "B33N35H6", "lattice_constant_A": 2.498, "faces_are_alike": true, "widest_straight_channel_radius_to_the_nuclei_A": 1.78, "buckling_A": 1.87, "cell_moment_muB": 0, "gap_between_the_cells_levels_at_Γ_eV": {"r²SCAN+rVV10": 4.97, "HSE06+D3(BJ)": 5.49}, "about": "It was relaxed from the lowest form that an earlier search, in our DFT code, had found from starts near the plain cut. One whose atoms have hopped to other sites could be lower.", "largest_move_as_the_opening_relaxed_A": 1.53}, "free_atom_moment_muB": {"r²SCAN+rVV10": 2.0, "HSE06+D3(BJ)": 2.0, "rev-vdW-DF2": 2.0, "RPBE+D3(0)": 2.0}, "outcome": "There is no barrier to give, as no path gave a reliable top.", "energies": {"binding_energy_eV": {"r²SCAN+rVV10": 1.14, "HSE06+D3(BJ)": 1.18, "rev-vdW-DF2": 1.36, "RPBE+D3(0)": 1.12}, "deepest_minimum_over_an_adatom_on_the_perfect_sheet_eV": {"r²SCAN+rVV10": -0.4, "HSE06+D3(BJ)": -0.4, "rev-vdW-DF2": -0.38, "RPBE+D3(0)": -0.4}}, "agreement": {"binding_energy": "The 4 functionals span 0.24 eV (21% of r²SCAN+rVV10's value), and agree on the sign."}, "landing_from_above": {"height_A": 1.95, "nearest_neighbours_A": {"N": [1.86]}, "moment_in_the_guest's_paw_sphere_muB": 0.0, "guest_bader_charge_e": -0.26, "largest_move_of_a_sheet_atom_A": 0.58, "cell_moment_muB": 0, "gap_between_the_cells_levels_at_Γ_eV": {"r²SCAN+rVV10": 3.61, "HSE06+D3(BJ)": 4.55}}, "deepest_minimum": {"height_A": -1.98, "nearest_neighbours_A": {"N": [1.84]}, "moment_in_the_guest's_paw_sphere_muB": 0.0, "guest_bader_charge_e": -0.26, "largest_move_of_a_sheet_atom_A": 0.54, "cell_moment_muB": 0, "gap_between_the_cells_levels_at_Γ_eV": {"r²SCAN+rVV10": 3.65, "HSE06+D3(BJ)": 4.55}}, "held_in_the_widest_channel": {"about": "In r²SCAN+rVV10 on the quicker settings, with the atom held at the height at which that is narrowest, and all else roughly relaxed on a spring. It needn't be a minimum or a saddle.", "over_the_free_atom_eV": 0.75}, "structures": {"about": "Cartesian positions in Å, from r²SCAN+rVV10, of the guest and then of 24 of the sheet's atoms about its way.", "cell": [[14.99, 0.0, 0.0], [-7.495, 12.982, 0.0], [0.0, 0.0, 14.0]], "empty": ["B -2.49 2.89 -0.25", "N -1.26 2.26 -0.65", "N -2.49 4.33 -0.12", "N 1.31 -2.20 0.04", "N 2.56 -0.04 -0.02", "B 0.00 2.96 -0.66", "N 1.26 2.32 -0.93", "B -1.24 5.06 -0.17", "N 0.00 4.36 -0.33", "B 2.53 -1.46 0.01", "B 3.76 0.72 -0.21", "B 2.51 2.92 -0.55", "N 3.74 2.17 -0.38", "B -3.75 0.71 0.25", "N -2.59 -0.04 0.66", "N -3.71 2.14 0.00", "B -2.56 -1.48 0.67", "N -1.39 -2.25 0.94", "H -0.58 -1.80 1.33", "H -1.76 0.47 0.91", "H -1.29 1.28 -0.89", "H 1.27 1.39 -1.31", "H 1.70 0.47 0.15", "H 0.45 -1.71 -0.14"], "landing_from_above": ["S -0.57 2.03 1.67", "B -2.50 2.90 0.07", "N -1.17 2.19 -0.08", "N -2.48 4.32 -0.04", "N 1.32 -2.18 0.22", "N 2.58 -0.01 0.18", "B 0.08 2.95 -0.47", "N 1.26 2.29 -0.91", "B -1.23 5.06 -0.20", "N 0.01 4.37 -0.41", "B 2.54 -1.44 0.15", "B 3.76 0.74 -0.13", "B 2.52 2.92 -0.59", "N 3.74 2.17 -0.36", "B -3.77 0.69 0.37", "N -2.64 -0.08 0.78", "N -3.71 2.15 0.20", "B -2.61 -1.51 0.68", "N -1.44 -2.29 0.98", "H -0.68 -1.84 1.46", "H -1.88 0.39 1.28", "H -1.27 1.24 -0.43", "H 1.26 1.30 -1.06", "H 1.75 0.48 0.51", "H 0.46 -1.67 0.12"], "deepest_minimum": ["S 2.37 -0.21 -2.39", "B -2.50 2.89 -0.22", "N -1.27 2.29 -0.65", "N -2.50 4.33 -0.04", "N 1.30 -2.22 -0.13", "N 2.54 -0.07 -0.56", "B -0.01 2.97 -0.62", "N 1.24 2.34 -0.92", "B -1.25 5.05 -0.04", "N 0.00 4.35 -0.20", "B 2.53 -1.54 -0.29", "B 3.81 0.73 -0.49", "B 2.50 2.93 -0.56", "N 3.75 2.17 -0.48", "B -3.75 0.71 0.25", "N -2.58 -0.04 0.62", "N -3.72 2.15 0.01", "B -2.55 -1.47 0.64", "N -1.36 -2.23 0.86", "H -0.52 -1.76 1.15", "H -1.73 0.48 0.82", "H -1.29 1.33 -0.96", "H 1.26 1.56 -1.58", "H 1.74 0.46 -0.22", "H 0.46 -1.77 -0.46"]}, "run_times": ["r²SCAN+rVV10 relaxations of the perfect sheet's unit in VASP, at eight lattice constants (2 atoms): 412 s on 8 vCPUs (AMD EPYC).", "r²SCAN+rVV10 relaxation in VASP, with any trials of other spin states, 9 runs (74 to 75 atoms): 280 to 16,109 s each on 16 vCPUs (AMD EPYC, Intel Xeon).", "a search for resting places and paths, by the learned potential PET-MAD-S 1.6 (75 atoms): 721 s on 8 vCPUs (Intel Xeon).", "r²SCAN+rVV10 relaxation of one image across its path, in VASP, 25 runs (75 atoms): 444 to 3,511 s each on 16 vCPUs (AMD EPYC, Intel Xeon).", "r²SCAN+rVV10 search for the lowest crossing of two spin states, in VASP, 5 runs (75 atoms): 3,899 to 10,694 s each on 16 vCPUs (AMD EPYC).", "r²SCAN+rVV10 search for a saddle in VASP, with the guest's vibrations and any trials of other spin states there, 2 runs (75 atoms): 1,375 to 4,778 s each on 16 vCPUs (AMD EPYC).", "single points in VASP, with any trials of other spin states, by r²SCAN+rVV10, rev-vdW-DF2, RPBE+D3(0), 5 runs (74 to 75 atoms): 448 to 1,151 s each on 16 vCPUs (AMD EPYC).", "single points in VASP, with any trials of other spin states, by r²SCAN+rVV10, HSE06+D3(BJ), 5 runs (74 to 75 atoms): 251 to 870 s each on 32 vCPUs (AMD EPYC, Intel Xeon).", "single points in VASP, with any trials of other spin states, by r²SCAN+rVV10 (74 atoms): 165 s on 16 vCPUs (AMD EPYC).", "single points in VASP, with any trials of other spin states, by r²SCAN+rVV10, rev-vdW-DF2, RPBE+D3(0) (1 atoms): 563 s on 8 vCPUs (AMD EPYC).", "single points in VASP, with any trials of other spin states, by r²SCAN+rVV10, HSE06+D3(BJ) (1 atoms): 256 s on 8 vCPUs (AMD EPYC).", "single points in VASP, with any trials of other spin states, by r²SCAN+rVV10 (1 atoms): 139 s on 8 vCPUs (AMD EPYC)."]}